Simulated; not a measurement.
{"formula": "BaSr2IrO5", "space_group": "Immm", "property": "magnetic ground state among collinear orders", "method": {"name": "r²SCAN", "program": "The DFT code, and the DFT code for spin–orbit coupling, in r²SCAN's locally collinear form", "known_error": "On insulators without a U in our tests, it told rightly whether a magnet has a net moment or is an antiferromagnet in 124 of 135, missed measured ordered moments by 0.4 μB on average, and gave an order to 9 of 22 that really have none. Its competing phases and elements may have used any of our builds. Put on one zero, their energies agreed within 0.13 meV per atom in nine of ten, but about one magnetic run in fifty ended in another state."}, "notes": ["The moments are spins alone, and a site's is that within a sphere whose radius is about 0.4 of its atom's shortest bond. That holds only a third to three quarters of a 4d or 5d ion's spin.", "A label such as O1 counts that element's sites, in the structure's order.", "The values with spin–orbit coupling rest on a further run, with no atom moved and the spins started along c. All the others leave it out.", "The ground state's two gaps alone don't show whether spin–orbit coupling has inverted the bands.", "The magnetic orders were compared without spin–orbit coupling, which is strong on Ir, and can change which is lowest."], "caution": "Some of these results are doubtful; see the notes after them.", "structure": {"cell": {"a": 3.839, "b": 6.001, "c": 11.876}, "sites": [["Ba", "2a", 0, 0, 0], ["Sr", "4j", 0.5, 0, 0.2857], ["Ir", "2c", 0.5, 0.5, 0], ["O", "2d", 0.5, 0, 0.5], ["O", "8l", 0, 0.2355, 0.3722]], "relaxed_in": "r²SCAN", "starting_structure": "a calculated one, made by putting other elements into a structure from the Materials Project or the Crystallography Open Database and relaxing it with the learned potential PET-OMat"}, "values": {"magnetic_order": "antiferromagnetic", "kind_of_order_is_decided_in_this_method": true, "net_moment_μB_per_formula_unit": 0.0, "site_moments_μB": {"Ir": [0.31, -0.31], "O1": [0.24, -0.24, 0.0]}, "with_spin_orbit": {"sizes_of_spin_moments_μB": {"Ir": 0.24, "O": {"from": 0.0, "to": 0.19}}}, "without_it_on_the_same_k_points": {"sizes_of_spin_moments_μB": {"Ir": 0.31, "O": {"from": 0.0, "to": 0.24}}}, "list_of_orders": [{"order": "the ground state's order (spins opposed in half of the Ir–Ir pairs at 3.83 Å, all at 6.01 Å and half at 6.92 Å)", "energy_meV_per_magnetic_atom": -14.5}, {"order": "spins opposed in none of the Ir–Ir pairs at 3.83 Å, all at 6.01 Å and half at 6.92 Å", "energy_meV_per_magnetic_atom": -2.2}, {"order": "parallel spins (0.1 μB on Ir)", "energy_meV_per_magnetic_atom": 0}, {"order": "spins opposed in none of the Ir–Ir pairs at 3.83 Å, none at 6.01 Å and all at 6.92 Å", "energy_meV_per_magnetic_atom": 0.1}]}, "ground_state": {"method": "r²SCAN", "program": "The DFT code, and the DFT code for spin–orbit coupling, in r²SCAN's locally collinear form", "energy_above_hull_meV_per_atom": 6}, "notes_on_the_results": {"notes": ["By their coarse meshes of k-points, the list's energies can be several meV off.", "Spins are opposed in half of the Ir–Ir pairs at 3.84 Å. The pairs that O bridges at over 140° are Ir–O–Ir at 3.84 Å (180°), half opposed.", "This is the lowest state found from seven collinear starts. The list's distances and energies, per Ir, are from rougher runs with fewer k-points, on the structure relaxed from parallel spins. With the two compared states relaxed and with the full k-points, this state lies 28 meV per Ir below parallel spins. The list leaves out the state without moments, which lies at +32. In the list, the states at −2.2, 0 and +0.1 are metals.", "In its magnetic order, a distortion shifts atoms by up to 0.01 Å, which is averaged out in the structure that is given.", "Without a U, the gap in r²SCAN of a compound with moments on an open d shell can be several times too narrow.", "The two runs' gaps are 0.23 eV with the coupling and 0.31 eV without it. The gap with the coupling is given as it stands, so its difference from the ground state's own gap includes the change of PAW data. The run with the coupling was started afresh, and also from larger moments. The starts ended within 0.1 meV per atom of each other, and the first is given.", "With spin–orbit coupling, Ir's spin density can point many ways within each atom, and r²SCAN has no unique form for that. The run with it takes the locally collinear form, which follows the spin's direction at each point. The gap and Ir's spin can depend strongly on that choice, and on the code. The projected form, which is the DFT code's default and takes only the spin along one axis, tends to give narrower gaps, and the multicollinear form wider ones. None is known to be the most accurate.", "The integral of the spin density's size, whatever its direction, is 0.56 μB per formula unit with the coupling and 0.69 without it."]}}